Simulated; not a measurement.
{"formula": "CrCl2", "space_group": "Pnnm", "property": "relaxed structure and ground state", "method": {"name": "PBE", "program": "dft", "in_general": "The crystal is relaxed with density functional theory in a plane-wave PAW code, using PBE, a GGA functional, with spin. DFT starts from a learned potential's guess (PET-MAD or PET-OMat) where that lies near the starting structure, and from the starting structure too where the guess goes far. A few collinear magnetic orders are tried wherever a moment survives, and the relaxation keeps the starting symmetry unless such an order lowers it. All this is at 0 K, for perfectly ordered crystals, without zero-point energy, spin–orbit coupling, a Hubbard U or long-range dispersion forces."}, "caution": "Some of these results are doubtful; see the notes after them.", "values": {"volume_Å3_per_atom": 25.58, "density_g_per_cm3": 2.66, "formation_energy_eV_per_atom": -0.985, "band_gap_eV": 1.32, "least_direct_gap_eV": 1.34, "magnetic_order": "antiferromagnetic", "net_spin_moment_μB_per_formula_unit": 0.0, "largest_atomic_spin_moment_μB": 3.31}, "structure": {"cell": {"a": 6.388, "b": 7.058, "c": 3.404}, "sites": [["Cr", "2a", 0, 0, 0], ["Cl", "4g", 0.2935, 0.362, 0]], "relaxed_in": "PBE", "starting_structure": "a measured one from the Crystallography Open Database", "before_relaxation": {"space_group": "Pnnm", "cell": {"a": 5.957, "b": 6.621, "c": 3.48}, "sites": [["Cr", "2a", 0, 0, 0], ["Cl", "4g", 0.27, 0.359, 0]]}}, "measured": ["Measured at an unlisted temperature: a = 5.957 Å, b = 6.621 Å and c = 3.480 Å (Tracy et al., Acta Crystallographica 14, 927, 1961; COD 2310476). The relaxed volume is 11.8% larger. In the measured cell, the relaxed fractional coordinates put every atom within 0.15 Å of its measured place."], "notes_on_the_results": {"notes": ["Relaxed CrCl₂: space group Pnnm, 6 atoms in the primitive cell, 25.58 Å³ per atom, 2.66 g/cm³", "Neighbours: Cr has 6 Cl (4 at 2.36 and 2 at 3.17 Å) [CrCl₄ square]. Cl has 3 Cr (2 at 2.36 and 1 at 3.17 Å, the nearest two 92° apart). The shortest Cr–Cr distance is 3.40 Å.", "The strongest bonds, judged by their lengths, form chains, and the shortest contact between those is Cr–Cl at 3.17 Å.", "Formation energy: −0.985 eV per atom, from antiferromagnetic bcc Cr (space group Im-3m) and Cl₂ molecules.", "Magnetism: antiferromagnetic, with no net moment. Spins are opposed in all of the Cr–Cr pairs at 3.40 Å. The spins form (001) layers 1.7 Å apart, two up and two down. The moments within atomic spheres, whose radii are about 0.4 of each atom's shortest bond and so grow with it, are Cr ±3.31 μB.", "This is the lowest state found from 14 collinear starts. On the structure relaxed from parallel spins, rougher runs with fewer k-points give the states these energies in meV per Cr, by the share of Cr–Cr pairs that are opposed: all at 3.48 Å, half at 5.02 Å, all at 6.46 Å and all at 6.87 Å, −17.5; this order (all at 3.48 Å, half at 5.02 Å, none at 6.46 Å and none at 6.87 Å), −17.2; all at 3.48 Å, half at 5.02 Å, half at 6.46 Å and all at 6.87 Å, −17.1; all at 3.48 Å, half at 5.02 Å, half at 6.46 Å and half at 6.87 Å, −17.0; parallel, 0. With each relaxed and with the full k-points, this state lies 25 meV per Cr below parallel spins. The order that is lowest in the list ends 0.3 meV per Cr above this one. The list leaves out further states, from −16.9 up.", "This order shifts atoms by up to 0.04 Å, which is averaged out in the structure above.", "Band gap (PBE): 1.32 eV, indirect. The least direct gap is 1.34 eV. That is in the zone of the magnetic cell, which is twice as large as the crystal's primitive cell and folds its bands."]}, "run_times": {"this_calculation": ["PBE single point, 23 runs (spin-polarised): from 4 s (6 atoms, 60 k-points) to 15 s (24 atoms, 20 k-points, light settings) on 4 vCPUs (AMD EPYC), summing to 2.5 min.", "PBE relaxation, 4 runs (spin-polarised): from 5 s (6 atoms, 108 k-points, 2 steps) to 17 s (12 atoms, 36 k-points, 8 steps) on 4 vCPUs (AMD EPYC), summing to 46 s.", "PBE relaxation, 6 runs (spin-polarised): from 6 s (6 atoms, 320 k-points, 2 steps) to 14 s (12 atoms, 160 k-points, 2 steps) on 16 vCPUs, summing to 56 s.", "PBE single point with band energies, 2 runs (12 atoms, 160 k-points, spin-polarised): 19 s (bands at 74 k-points) and 21 s (bands at 43 k-points) on 16 vCPUs (Intel Xeon).", "PBE single point with band energies (12 atoms, 160 k-points, bands at 13 k-points, spin-polarised): 15 s on 4 vCPUs (AMD EPYC).", "Together these used 39 vCPU-minutes."]}}